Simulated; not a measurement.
{"material": "amorphous SiO₂", "defect": "Se in place of Si", "method": "These results are calculated by density functional theory, in the hybrid HSE06 unless a key names another functional. The film is modelled by 6 periodic cells, with no surface, which were chosen from 12 for a low energy, a wide gap and few dangling bonds. First the learned potential PET-MAD-S 1.6 quenched them from the melt at about 80 K/ps, with springs to keep hot anions from pairing. r²SCAN then aged each by keeping whichever of over 100 local disturbances lowered it, and r²SCAN+rVV10 relaxed it to zero stress. Plain r²SCAN then relaxed its atoms once more. Each site is a random Si atom of a cell. The film only relaxes about the defect, and isn't melted or annealed with it, so an impurity that was there during growth may be bonded otherwise. Our plane-wave PAW DFT code relaxed each charge at fixed volume and spin, first in r²SCAN (500 eV) from distorted starts and from the neighbouring charges' structures, and then in HSE06 (450 eV) from the best of those, at the k-point (¼, ¼, ¼), with Γ too for the band edges. Spin–orbit coupling and zero-point motion are left out. Charged cells have Kumagai and Oba's correction, and vertical levels that of Gake et al., both in our own code, with the film's dielectric constants from perturbation theory in r²SCAN, at Γ in one to three of its cells.", "known_error": "In our tests, mostly on vacancies, H and main-group guests in oxides and nitrides, a site's thermodynamic level in HSE06 moved by 0.05 eV in VASP at the same structures (root mean square), by 0.2 in a cell four times as large, and by 0.2 with 60% more starts, which moved a mean of six sites by 0.1. Most hardly moved, and a few by 1 eV or more. Those starts moved HSE06's vertical levels by 0.4 eV, and formation energies in both HSE06 and r²SCAN by 0.2, apart from two sites in Si₃N₄. Where we compared them, HSE06's gaps of such cells lay from about 1.5 eV under measured ones (SiO₂ and AlN) to about 1 over (Nb₂O₅), so whether a level near an edge is in a real film's gap isn't settled.", "check_against_measurements": "In HSE06, eleven vertical levels in amorphous oxides were 0.9 eV from measured absorption, photoemission and detrapping energies (root mean square), which misses our bar of 0.6, though an absorption also has the attraction that these leave out. The error in a change was 1.2 eV, against 2.1 for predicting none. HSE06's thermodynamic levels in two silicate glasses failed against redox potentials in melts: under 80% of pairs were in order, and changes were worse than predicting none. A melt compensates each charge and these cells don't, and the errors follow the defect's charge, by about 1 eV for each unit.", "warnings": ["Some of these results are doubtful; see the notes after them."], "definitions": "A level is the Fermi level at which two relaxed charges are equal in energy, whatever barrier lies between them. A vertical level keeps the atoms of its first charge, and has no attraction between electron and hole. Each method's edges are its own highest filled and lowest empty levels of the same cell with nothing added. They can be tail states, and they and the film's own traps can lie on the miscoordinated atoms that a fast quench leaves. U is the level at which a charge gains an electron less that at which it loses one. It is given only at sites where every carrier is on or beside the defect, and the spin on the Se changes in both steps with no bond between anions made or broken, so its mean needn't be the difference of the mean levels. A carrier counts as spread if under about half of it lies in a sphere of 15 atoms' volume. So small a cell can't hold a shallow, hydrogen-like state. A state with no unpaired electron is spin-restricted. Each method has its own state of each charge, which is the lowest that it found, except that one with a spread carrier has to be 0.7 eV lower to count, and one with a carrier trapped elsewhere 0.5 eV. Charges that weren't tried can be lower, as the film itself can trap further carriers. A bond is any contact within 0.45 Å of the covalent radii's sum that no third atom bridges at over 80°. Formation energies have the Fermi level at the method's own valence edge, and exchange atoms with trigonal Se and Si. They leave out what the glass itself gained, where undoing the defect shows a gain. If the Se held all the change, its formal valence would be the charge plus 4. An atom's spin or share is that in its Voronoi cell.", "charges_tried": ["+2", "+1", "0", "−1"], "site": "4 of 6", "place_angstrom": [11.5, 10.68, 10.33], "bonds_of_the_Si_that_was_there_in_r2scan": "O at 1.60, O at 1.60, O at 1.60, O at 1.62 Å", "the_host_cells_atoms_by_number_of_bonds_in_r2scan": {"O": {"2": 72}, "Si": {"4": 36}}, "structure_before_relaxing_made_from_the_r2scan_host": {"lattice_angstrom": [[11.41, 0.223, 0.147], [0.223, 12.046, -0.093], [0.147, -0.094, 12.041]], "positions_angstrom": {"O1": [6.45, 6.72, 9.76], "O2": [2.23, 5.91, 9.3], "O3": [4.02, 2.93, 5.45], "O4": [10.4, 8.56, 7.47], "O5": [5.74, 7.65, 3.22], "O6": [7.11, 5.96, 4.76], "O7": [0.32, 7.21, 5.34], "O8": [8.82, 6.35, 10.98], "O9": [1.37, 2.46, 5.57], "O10": [2.19, 7.84, 0.59], "O11": [10.82, 7.59, 9.81], "O12": [8.54, 3.82, 3.38], "O13": [9.56, 9.75, 0.67], "O14": [0.62, 6.13, 2.06], "O15": [2.11, 3.49, 10.1], "O16": [2.99, 0.72, 0.73], "O17": [9.32, 1.79, 11.4], "O18": [7.53, 3.39, 10.34], "O19": [2.1, 5.39, -0.1], "O20": [8.38, 8.29, 9.2], "O21": [4.98, 0.57, 4.84], "O22": [0.73, 9.84, 1.33], "O23": [10.17, 10.09, 9.67], "O24": [11.16, 5.97, 7.54], "O25": [3.62, 11.52, 2.97], "O26": [10.0, 3.88, 6.52], "O27": [7.49, 8.54, 4.92], "O28": [10.43, 8.42, 2.69], "O29": [8.2, 3.86, 0.78], "O30": [3.13, 5.92, 2.19], "O31": [2.86, -0.24, 10.22], "O32": [2.95, 11.1, 7.57], "O33": [11.42, 5.29, 10.76], "O34": [10.65, 7.32, 0.34], "O35": [8.27, 2.16, 5.46], "O36": [7.47, 8.48, 11.68], "O37": [3.11, 10.21, 0.08], "O38": [9.35, 5.94, 2.15], "O39": [6.85, 1.59, 12.06], "O40": [8.44, 2.44, 8.03], "O41": [0.8, 11.22, 8.96], "O42": [5.89, 10.27, 3.75], "O43": [2.76, 7.3, 4.4], "O44": [5.35, 11.64, 11.32], "O45": [9.19, 6.81, 5.99], "O46": [11.1, 11.71, 11.49], "O47": [2.26, 4.69, 4.49], "O48": [6.73, 4.58, 8.16], "O49": [2.59, 4.38, 7.09], "O50": [1.54, 11.88, 5.49], "O51": [7.61, 9.15, 2.22], "O52": [5.39, 0.44, 1.81], "O53": [3.8, 2.08, 2.99], "O54": [6.28, 2.6, 3.87], "O55": [11.81, 1.99, 10.95], "O56": [10.29, 11.2, 2.79], "O57": [11.46, 3.49, 8.66], "O58": [3.84, 10.42, 5.31], "O59": [6.74, 5.4, 2.25], "O60": [1.11, 9.35, 10.81], "O61": [11.14, 1.33, 4.03], "O62": [2.44, 7.03, 6.97], "O63": [10.72, 1.42, 1.46], "O64": [1.68, 9.3, 5.96], "O65": [4.7, 5.42, 4.09], "O66": [1.8, 1.4, 8.53], "O67": [9.22, 4.8, 8.84], "O68": [4.54, 5.96, 8.07], "O69": [8.6, 1.27, 3.06], "O70": [7.46, 11.13, 0.4], "O71": [6.77, 7.05, 7.12], "O72": [10.57, 1.37, 6.57], "Si73": [7.89, 2.45, 3.93], "Si74": [8.23, 4.77, 2.11], "Si75": [3.82, 0.72, 2.11], "Si76": [6.12, 0.23, 0.39], "Si77": [1.97, 6.35, 1.17], "Si78": [8.0, 2.65, 11.69], "Si79": [2.95, 5.78, 7.85], "Si80": [3.76, 11.54, 11.54], "Si81": [0.41, 1.15, 5.37], "Si82": [2.25, 11.88, 8.77], "Si83": [7.95, 3.77, 8.85], "Si84": [1.83, 7.72, 5.65], "Si85": [2.46, 10.69, 6.08], "Si86": [10.61, 7.2, 6.61], "Si87": [1.05, 2.46, 9.49], "Si88": [10.56, 6.99, 1.92], "Si89": [4.66, 11.19, 4.19], "Si90": [10.52, 4.55, 7.9], "Si91": [2.54, 3.59, 5.66], "Si92": [7.95, 9.63, 0.71], "Si93": [9.93, 8.66, 9.0], "Si94": [10.43, 6.55, 10.97], "Si95": [10.15, 0.79, 2.86], "Si96": [10.6, 9.87, 1.92], "Si97": [6.05, 6.09, 3.54], "Si98": [10.74, 1.23, 11.89], "Si99": [1.75, 9.32, 0.18], "Si100": [3.17, 5.84, 3.8], "Si101": [6.7, 8.92, 3.54], "Si102": [7.73, 7.46, 10.43], "Si103": [1.66, 4.98, 10.49], "Si104": [4.8, 2.09, 4.31], "Si105": [9.32, 2.41, 6.65], "Si106": [7.63, 7.13, 5.74], "Si107": [6.13, 6.09, 8.27], "Se108": [11.5, 10.68, 10.33]}}, "gap_in_hse06_ev": 7.47, "gap_in_r2scan_ev": 6.37, "levels": [{"charges": "+2/+1", "above_valence_edge_in_hse06_ev": 0.9, "below_conduction_edge_in_hse06_ev": 6.57, "above_valence_edge_in_r2scan_ev": -0.08}, {"charges": "+1/0", "above_valence_edge_in_hse06_ev": 1.7, "below_conduction_edge_in_hse06_ev": 5.77, "above_valence_edge_in_r2scan_ev": 0.84}, {"charges": "0/−1", "above_valence_edge_in_hse06_ev": 5.62, "below_conduction_edge_in_hse06_ev": 1.86, "above_valence_edge_in_r2scan_ev": 4.64}], "vertical_levels": [{"from_charge": "+2", "to_charge": "+1", "above_valence_edge_in_hse06_ev": 3.87, "below_conduction_edge_in_hse06_ev": 3.6}, {"from_charge": "+1", "to_charge": "+2", "above_valence_edge_in_hse06_ev": -1.21, "below_conduction_edge_in_hse06_ev": 8.68, "notes_on_hse06": ["Here it lies within the valence band."]}, {"from_charge": "+1", "to_charge": "0", "above_valence_edge_in_hse06_ev": 3.25, "below_conduction_edge_in_hse06_ev": 4.22}, {"from_charge": "0", "to_charge": "+1", "above_valence_edge_in_hse06_ev": 0.62, "below_conduction_edge_in_hse06_ev": 6.85}, {"from_charge": "0", "to_charge": "−1", "above_valence_edge_in_hse06_ev": 7.65, "below_conduction_edge_in_hse06_ev": -0.18, "notes_on_hse06": ["Here it lies within the conduction band."]}, {"from_charge": "−1", "to_charge": "0", "above_valence_edge_in_hse06_ev": 3.61, "below_conduction_edge_in_hse06_ev": 3.86}], "u_by_charge_in_hse06_ev": {"+1": 0.8, "0": 3.91}, "states_in_hse06": [{"charge": "+2", "unpaired_electrons": 0, "lowest_of_the_charges_tried_at_fermi_levels": "below 0.90 eV", "formation_energy_in_r2scan_ev": 7.81, "correction_included_in_hse06_ev": 1.83, "bonds_of_the_added_Se": "O at 1.62, O at 1.63, O at 1.63, O at 1.64 Å", "other_minima": [{"uncorrected_energy_over_this_in_hse06_ev": 1.48, "unpaired_electrons": 2, "carriers": "some trapped elsewhere in the film"}], "unpaired_electrons_tried_in_either_method": [0, 2], "starts": {"HSE06": 2, "r²SCAN": 15}, "largest_force_ev_per_angstrom": 0.02, "relaxed_positions_of_atoms_that_moved_over_0.15_angstrom": {"O31": [2.66, -0.3, 10.32]}}, {"charge": "+1", "unpaired_electrons": 1, "carriers": "on or beside the defect", "lowest_of_the_charges_tried_at_fermi_levels": "above 0.90 eV and below 1.70 eV", "formation_energy_in_r2scan_ev": 7.73, "correction_included_in_hse06_ev": 0.5, "bonds_of_the_added_Se": "O at 1.67, O at 1.67, O at 1.79, O at 1.86 Å", "atoms_with_most_spin": [{"atom": "O60", "spin": 0.36, "from_the_added_atom_angstrom": 1.9, "bonds": "Si at 1.68, Se at 1.86 Å"}, {"atom": "O23", "spin": 0.27, "from_the_added_atom_angstrom": 1.8, "bonds": "Si at 1.66, Se at 1.79 Å"}, {"atom": "Se108", "spin": 0.24}], "other_minima": [{"uncorrected_energy_over_this_in_hse06_ev": -0.4, "unpaired_electrons": 1, "carriers": "some trapped elsewhere in the film"}], "unpaired_electrons_tried_in_either_method": [1], "starts": {"HSE06": 2, "r²SCAN": 12}, "largest_force_ev_per_angstrom": 0.023, "relaxed_positions_of_atoms_that_moved_over_0.15_angstrom": {"O4": [10.25, 8.57, 7.4], "O8": [8.85, 6.49, 10.89], "O10": [2.28, 7.86, 0.76], "O11": [10.73, 7.96, 9.86], "O20": [8.22, 8.43, 9.19], "O23": [9.93, 10.38, 9.38], "O30": [3.11, 5.77, 2.17], "O31": [2.78, -0.29, 10.37], "O32": [2.82, 10.97, 7.71], "O33": [11.44, 5.52, 10.55], "O37": [3.24, 10.23, 0.27], "O41": [0.7, 11.21, 9.08], "O58": [3.91, 10.53, 5.48], "O60": [1.54, 9.4, 10.77], "Si93": [9.74, 8.8, 8.89], "Si94": [10.45, 6.75, 10.9], "Si99": [1.91, 9.33, 0.31], "Se108": [11.38, 10.5, 10.41]}}, {"charge": "0", "unpaired_electrons": 0, "carriers": "on or beside the defect", "lowest_of_the_charges_tried_at_fermi_levels": "above 1.70 eV and below 5.62 eV", "formation_energy_in_r2scan_ev": 8.57, "bonds_of_the_added_Se": "O at 1.70, O at 1.76, O at 1.77, O at 2.19 Å", "unpaired_electrons_tried_in_either_method": [0, 2], "starts": {"HSE06": 1, "r²SCAN": 34}, "largest_force_ev_per_angstrom": 0.014, "relaxed_positions_of_atoms_that_moved_over_0.15_angstrom": {"O4": [10.11, 8.48, 7.36], "O5": [5.61, 7.78, 3.49], "O6": [6.96, 5.95, 4.87], "O8": [8.86, 6.45, 10.87], "O10": [2.2, 7.89, 0.82], "O11": [10.71, 7.94, 9.82], "O12": [8.47, 3.89, 3.17], "O17": [9.49, 2.52, 11.61], "O18": [7.37, 3.24, 10.24], "O19": [2.06, 5.54, -0.23], "O20": [8.21, 8.48, 9.29], "O21": [5.06, 0.65, 4.95], "O22": [0.64, 9.93, 1.0], "O23": [10.0, 10.37, 9.22], "O24": [11.08, 5.98, 7.67], "O25": [3.75, 11.51, 3.1], "O29": [7.7, 4.17, 0.66], "O30": [3.06, 5.75, 2.13], "O32": [2.65, 10.9, 7.72], "O33": [11.44, 5.51, 10.52], "O35": [8.33, 2.33, 5.35], "O36": [7.37, 8.39, 11.79], "O37": [3.25, 10.2, 0.25], "O38": [9.26, 6.05, 2.01], "O39": [7.11, 1.51, 12.11], "O41": [0.63, 11.38, 9.27], "O42": [6.0, 10.35, 4.02], "O43": [2.58, 7.24, 4.24], "O45": [9.19, 6.59, 5.91], "O46": [10.29, 12.08, 11.13], "O58": [3.89, 10.57, 5.53], "O59": [6.65, 5.68, 2.33], "O60": [1.58, 9.27, 10.61], "O62": [2.52, 7.04, 6.84], "O63": [10.77, 1.29, 1.39], "O64": [1.69, 9.28, 5.8], "O67": [9.19, 4.66, 8.91], "O71": [6.9, 7.08, 7.21], "Si74": [8.05, 4.95, 2.03], "Si78": [7.92, 2.83, 11.69], "Si82": [2.17, 11.8, 8.95], "Si89": [4.74, 11.26, 4.37], "Si93": [9.73, 8.8, 8.88], "Si94": [10.45, 6.74, 10.86], "Si97": [5.93, 6.2, 3.66], "Si98": [10.62, 1.43, 11.86], "Si99": [1.88, 9.3, 0.08], "Si101": [6.7, 8.96, 3.7], "Si103": [1.66, 5.09, 10.37], "Se108": [11.15, 10.66, 10.52]}}, {"charge": "−1", "unpaired_electrons": 1, "carriers": "on or beside the defect", "lowest_of_the_charges_tried_at_fermi_levels": "above 5.62 eV", "formation_energy_in_r2scan_ev": 13.21, "correction_included_in_hse06_ev": 0.34, "bonds_of_the_added_Se": "O at 1.74, O at 1.84, O at 2.14, O at 2.25 Å", "atoms_with_most_spin": [{"atom": "Se108", "spin": 0.55}, {"atom": "O23", "spin": 0.23, "from_the_added_atom_angstrom": 2.1, "bonds": "Si at 1.56, Se at 2.14 Å"}], "unpaired_electrons_tried_in_either_method": [1], "starts": {"HSE06": 1, "r²SCAN": 17}, "largest_force_ev_per_angstrom": 0.019, "relaxed_positions_of_atoms_that_moved_over_0.15_angstrom": {"O2": [2.34, 5.97, 9.19], "O4": [10.07, 8.51, 7.34], "O5": [5.59, 7.81, 3.5], "O6": [6.97, 5.96, 4.85], "O8": [8.87, 6.48, 10.84], "O10": [2.26, 7.89, 0.95], "O11": [10.67, 8.03, 9.77], "O12": [8.42, 3.88, 3.07], "O14": [0.5, 6.04, 1.95], "O17": [9.49, 2.64, 11.77], "O18": [7.4, 3.21, 10.19], "O19": [2.05, 5.6, -0.23], "O20": [8.18, 8.47, 9.22], "O22": [0.68, 9.87, 1.16], "O23": [9.82, 10.51, 9.11], "O24": [11.09, 6.01, 7.67], "O25": [3.77, 11.51, 3.06], "O29": [7.54, 4.21, 0.6], "O30": [3.0, 5.68, 2.16], "O32": [2.74, 11.01, 7.67], "O33": [11.44, 5.59, 10.49], "O35": [8.37, 2.41, 5.3], "O37": [3.22, 10.21, 0.28], "O38": [9.21, 6.04, 1.93], "O39": [7.1, 1.51, 12.06], "O40": [8.39, 2.41, 7.86], "O41": [0.65, 11.29, 9.13], "O42": [6.03, 10.37, 3.99], "O43": [2.55, 7.25, 4.23], "O45": [9.19, 6.58, 5.91], "O46": [10.12, 12.23, 10.98], "O58": [3.89, 10.53, 5.46], "O59": [6.6, 5.71, 2.32], "O60": [1.53, 9.11, 10.72], "O62": [2.53, 7.0, 6.81], "O63": [10.74, 1.21, 1.36], "O70": [7.32, 11.05, 0.48], "Si73": [7.91, 2.53, 3.78], "Si74": [7.98, 4.97, 1.96], "Si78": [7.9, 2.85, 11.68], "Si82": [2.15, 11.82, 8.93], "Si89": [4.74, 11.25, 4.33], "Si93": [9.69, 8.97, 8.86], "Si94": [10.45, 6.84, 10.81], "Si97": [5.91, 6.23, 3.67], "Si98": [10.56, 1.44, 11.84], "Si100": [3.03, 5.77, 3.75], "Si103": [1.65, 5.14, 10.37], "Se108": [11.26, 10.82, 10.66]}}], "notes_on_the_results": {"warnings": ["HSE06 often shares a hole between two O in silica, as at five of our six sites of Al there, where spin resonance finds it on one."]}}